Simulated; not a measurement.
{"series": "Guests making the same hops into vacancies of amorphous Ru₅₀Zr₅₀, in which only the guest changes", "guest": "Ge", "host": "amorphous Ru₅₀Zr₅₀", "what": "One Ge atom on a site of Ru or Zr, hopping into a vacancy of that site's element beside it. A real glass needn't diffuse by vacancies, which can close up, above all when it's warm.", "method": "Plane-wave PAW DFT in our DFT code, in neutral cells at the host's own lattice, with a Gaussian smearing of 0.1 eV and no vibrational terms. r²SCAN relaxed the atoms to about 0.025 eV/Å, and ran climbing-image elastic bands to 0.06, at the one k-point (¼, ¼, ¼) and without the program's default test that a top has only one unstable direction. Its energies are single points with a search for lower electronic states, on a shifted 2×2×2 mesh, with a smooth cutoff centred on 510 eV, and are extrapolated to no smearing. PBEsol and RPBE have the same structures, scaled to the host's volume in that functional, with no relaxation or search of their own, so a very low barrier can come out negative. They start from r²SCAN's state, or for a foreign guest from V to Ni afresh, with a moment on it.", "search": "The learned potential PET-MAD-S 1.6 tried 24 random vacancies, each with up to three of its nearest like atoms. 14 stayed open at both ends of a hop with a barrier, and each took its easiest such hop. r²SCAN ran 12 of them for the host's own atom, and these are among those that it confirmed. So they aren't a fair sample of all its sites, and probably favour that atom over a guest. A guest starts from that atom's band. The potential also relaxed three bowed paths for it, and r²SCAN ran the lowest that went another way, if that was about as low. Other neighbours' hops, and the vacancy's way back round the guest, weren't tried.", "definitions": "The substitution energy is that of exchanging a host atom for the guest, with both elements as reservoirs. It and the binding count from any lower state to which the host relaxed once its atom was put back (host_settled_by_eV). A vacancy's formation energy is against its own element too. The binding is positive where the guest makes the vacancy cheaper to form. The barrier is the path's top over its start. The activation over the host's own atom is the guest's barrier, less that atom's on the same hop and less the binding. An element's reference is its crystal, relaxed in each functional: diamond-type Ge; hexagonal close-packed Ru; hexagonal close-packed Zr. A rate is (kT/h) exp(−barrier/kT), with that prefactor assumed, for a guest that is already at the start. It ignores the hop back, and so is no rate of diffusion. Neighbours lie within 0.45 Å of the sum of the two covalent radii. Charges and volumes are Bader's, and are null where the program warned of unstable basins at or beside the guest, and for Be, whose charges proved erratic. Moments are Hirshfeld's, and in a host that is otherwise no magnet a small one on the cell alone may be an artefact. atoms_near lists those within 3.6 Å of the guest, by their x, y and z from it in Å. band is at the one k-point, and gives each image's distance of the guest from its start in Å, and its energy in eV. Of the other bands, an unfinished one was usually stopped as too high, so its top is no saddle, and one to no well ends under 0.05 eV below its top. band's_warnings are the program's own codes. estimated_change_at_a_relaxed_volume_eV comes from the pressures and the bulk modulus, and isn't included in any value.", "lab_check": "This missed its check. In 14 cases in glasses of metals alone, changes between guests in the main method's mean activation over the host's own atom were set against those in measured activation energies of diffusion (Hahn et al., 1987; Dörner and Mehrer, 1991; Sharma et al., 1994; Faupel et al., 2003). They were off by a mean of 0.28 eV, or 99% of their measured size, and 3 of the 6 over 0.3 eV had the right sign. No barrier, binding, substitution energy or vacancy's energy was checked by itself.", "known_errors": "Sites differ, and one guest's barriers in one host scatter by a median 60% of their mean. A missed path leaves a barrier too high. Twice as many bowed paths from another seed moved 48 barriers by a mean of 0.000 eV (0.0% of their mean size). Going from the one k-point to the mesh moved 1309 barriers of voids and vacancies by a mean of 0.05 eV (5% of their mean size), and a 3×3×3 mesh then moved 16 voids' barriers by a mean of 0.02 eV (1% of their mean size). VASP's r²SCAN, on the same structures, differed from 23 barriers by a mean of 0.005 eV (0.5% of their mean size). The test of a top's order left 13 voids' barriers unchanged, 12 of them in metallic glasses. Three more, in trial cells of nitrides, gave no comparison, as the repeat found a lower start. No larger cell was tried.", "the_host": {"cells": "3 periodic cells with no surface, chosen from four or five for a low energy and no strong Bragg peak, though so small a cell can be partly ordered or demixed. Learned potentials quenched them from the melt (NEP89, under 1 GPa, at about 7 and 30 K/ps; PET-MAD-S 1.6 at about 50 K/ps). The learned PET-MAD-S 1.6 annealed each briefly and kept whichever of 570 or more local disturbances, swaps of unlike atoms among them, lowered it, and r²SCAN relaxed it to about zero stress. Such a glass can still settle further, and a deposited film can be more porous, less pure or crystalline.", "atoms_in_a_cell": {"Ru": 50, "Zr": 50}, "in_r²SCAN_without_spin": {"density_g_cm3": 8.82, "one_cell's_rough_bulk_modulus_GPa": 170, "states_at_the_Fermi_level_per_eV_and_atom": 0.71}}, "over_the_hops": {"on_Ru_sites": {"substitution_energy_eV": {"count": 3, "mean": {"r²SCAN": -0.85, "PBEsol": -0.96, "RPBE": -0.69}, "r²SCAN's_range": [-1.01, -0.7], "r²SCAN's_standard_error": 0.09, "methods'_agreement_beyond_0.05_eV": {"on_each_member's_sign": {"agree": 3, "disagree": 0}, "on_each_pair's_order": {"agree": 3, "disagree": 0}}}, "binding_to_the_vacancy_eV": {"count": 3, "mean": {"r²SCAN": 0.09, "PBEsol": 0.07, "RPBE": 0.09}, "r²SCAN's_range": [0.05, 0.12], "r²SCAN's_standard_error": 0.02, "methods'_agreement_beyond_0.05_eV": {"on_each_member's_sign": {"agree": 1, "disagree": 0, "too_close_to_tell": 2}, "on_each_pair's_order": {"agree": 0, "disagree": 0, "too_close_to_tell": 3}}}, "barrier_eV": {"count": 3, "mean": {"r²SCAN": 1.22, "PBEsol": 1.17, "RPBE": 1.08}, "r²SCAN's_range": [0.42, 1.85], "r²SCAN's_standard_error": 0.42, "methods'_agreement_beyond_0.05_eV": {"on_each_member's_sign": {"agree": 3, "disagree": 0}, "on_each_pair's_order": {"agree": 3, "disagree": 0}}}, "activation_over_the_host's_own_atom_eV": {"count": 3, "mean": {"r²SCAN": 0.13, "PBEsol": 0.07, "RPBE": 0.04}, "r²SCAN's_range": [-0.2, 0.33], "r²SCAN's_standard_error": 0.17, "methods'_agreement_beyond_0.05_eV": {"on_each_member's_sign": {"agree": 3, "disagree": 0}, "on_each_pair's_order": {"agree": 3, "disagree": 0}}}}, "on_Zr_sites": {"substitution_energy_eV": {"count": 1, "mean": {"r²SCAN": 0.78, "PBEsol": 0.62, "RPBE": 0.79}, "methods'_agreement_beyond_0.05_eV": {"on_each_member's_sign": {"agree": 1, "disagree": 0}}}, "binding_to_the_vacancy_eV": {"count": 1, "mean": {"r²SCAN": 0.09, "PBEsol": 0.13, "RPBE": 0.13}, "methods'_agreement_beyond_0.05_eV": {"on_each_member's_sign": {"agree": 1, "disagree": 0}}}, "barrier_eV": {"count": 1, "mean": {"r²SCAN": 0.22, "PBEsol": 0.25, "RPBE": 0.21}, "methods'_agreement_beyond_0.05_eV": {"on_each_member's_sign": {"agree": 1, "disagree": 0}}}, "activation_over_the_host's_own_atom_eV": {"count": 1, "mean": {"r²SCAN": -0.21, "PBEsol": -0.19, "RPBE": -0.25}, "methods'_agreement_beyond_0.05_eV": {"on_each_member's_sign": {"agree": 1, "disagree": 0}}}}}, "hops": [{"hop": 1, "cell": 1, "between_sites_of": "Ru", "barrier_eV": {"r²SCAN": 0.42, "PBEsol": 0.43, "RPBE": 0.38}, "end_over_start_eV": {"r²SCAN": 0.3, "PBEsol": 0.33, "RPBE": 0.31}, "substitution_energy_eV": {"r²SCAN": -1.01, "PBEsol": -1.11, "RPBE": -0.84}, "binding_to_the_vacancy_eV": {"r²SCAN": 0.09, "PBEsol": 0.16, "RPBE": 0.15}, "activation_over_the_host's_own_atom_eV": {"r²SCAN": -0.2, "PBEsol": -0.29, "RPBE": -0.27}, "barrier_of_the_host's_own_atom_eV": {"r²SCAN": 0.53, "PBEsol": 0.56, "RPBE": 0.5}, "vacancy's_formation_energy_with_no_guest_eV": {"r²SCAN": 1.42, "PBEsol": 1.46, "RPBE": 1.37}, "log10_of_the_hop's_rate_per_s": {"100 °C": {"r²SCAN": 7.2, "PBEsol": 7.1, "RPBE": 7.7, "spread": 0.6}, "400 °C": {"r²SCAN": 10.0, "PBEsol": 9.9, "RPBE": 10.3, "spread": 0.4}}, "in_r²SCAN": {"with_no_vacancy": {"distance_from_the_site_Å": 0.3, "neighbours": {"Ru": {"count": 4, "shortest_Å": 2.56, "mean_Å": 2.62}, "Zr": {"count": 6, "shortest_Å": 2.94, "mean_Å": 3.01}}, "charge_e": -0.66, "volume_Å³": 19.5, "moment_μB": 0.0}, "at_the_start": {"neighbours": {"Ru": {"count": 3, "shortest_Å": 2.55, "mean_Å": 2.65}, "Zr": {"count": 6, "shortest_Å": 2.83, "mean_Å": 2.96}}, "charge_e": -0.96, "volume_Å³": 22.5, "moment_μB": 0.0, "atoms_near": "Ru 1.64 -1.21 1.54; Ru -2.58 -0.66 0.07; Ru -1.95 1.85 -0.50; Zr 0.73 2.60 -0.85; Zr -1.02 -2.04 1.81; Zr -1.34 -0.05 -2.61; Zr 1.21 1.59 2.21; Zr -0.66 -2.62 -1.25; Zr 2.42 -1.71 -1.04; Zr -2.49 0.63 2.48"}, "at_the_top": {"neighbours": {"Ru": {"count": 1, "shortest_Å": 2.49, "mean_Å": 2.49}, "Zr": {"count": 6, "shortest_Å": 2.71, "mean_Å": 2.99}}, "charge_e": -1.15, "volume_Å³": 24.6, "moment_μB": 0.0, "atoms_near": "Ru 0.38 -1.51 1.95; Zr 1.31 -2.25 -0.76; Zr -0.84 2.56 -0.38; Zr 0.27 0.14 -2.85; Zr -0.32 1.31 2.57; Zr -2.70 -0.26 -1.95; Zr 2.64 0.21 2.09; Ru 1.37 2.67 -1.63; Zr 3.15 0.37 -1.31; Zr -1.89 -2.85 -0.78"}, "moving_most_across_the_top": "the guest", "at_the_end": {"neighbours": {"Ru": {"count": 3, "shortest_Å": 2.73, "mean_Å": 2.77}, "Zr": {"count": 6, "shortest_Å": 2.75, "mean_Å": 2.85}}, "charge_e": -1.17, "volume_Å³": 23.0, "moment_μB": 0.0}, "jump_Å": 2.29, "neighbours_left_behind": 5, "other_atoms_that_moved_over_1_Å": [], "band": [[0.0, 0.0], [0.0, 0.02], [0.2, 0.02], [0.4, 0.1], [0.8, 0.36], [1.1, 0.5], [1.4], [1.8, 0.51], [2.0, 0.44], [2.3, 0.39]], "moved_with_spin": false, "rise_in_the_cell's_pressure_from_start_to_top_GPa": 0.03, "estimated_change_at_a_relaxed_volume_eV": {"barrier": 0.0}}}, {"hop": 2, "cell": 1, "between_sites_of": "Ru", "barrier_eV": {"r²SCAN": 1.4, "PBEsol": 1.32, "RPBE": 1.23}, "end_over_start_eV": {"r²SCAN": 0.76, "PBEsol": 0.7, "RPBE": 0.67}, "substitution_energy_eV": {"r²SCAN": -0.83, "PBEsol": -0.94, "RPBE": -0.67}, "binding_to_the_vacancy_eV": {"r²SCAN": 0.05, "PBEsol": 0.01, "RPBE": 0.03}, "activation_over_the_host's_own_atom_eV": {"r²SCAN": 0.33, "PBEsol": 0.3, "RPBE": 0.24}, "barrier_of_the_host's_own_atom_eV": {"r²SCAN": 1.02, "PBEsol": 1.01}, "vacancy's_formation_energy_with_no_guest_eV": {"r²SCAN": 0.53, "PBEsol": 0.53, "RPBE": 0.5}, "log10_of_the_hop's_rate_per_s": {"100 °C": {"r²SCAN": -6.0, "PBEsol": -5.0, "RPBE": -3.7, "spread": 2.3}, "400 °C": {"r²SCAN": 2.7, "PBEsol": 3.2, "RPBE": 3.9, "spread": 1.2}}, "in_r²SCAN": {"with_no_vacancy": {"distance_from_the_site_Å": 0.2, "neighbours": {"Ru": {"count": 3, "shortest_Å": 2.57, "mean_Å": 2.64}, "Zr": {"count": 7, "shortest_Å": 2.73, "mean_Å": 2.87}}, "charge_e": -1.06, "volume_Å³": 19.8, "moment_μB": 0.0}, "at_the_start": {"neighbours": {"Ru": {"count": 2, "shortest_Å": 2.71, "mean_Å": 2.73}, "Zr": {"count": 7, "shortest_Å": 2.75, "mean_Å": 2.86}}, "charge_e": -1.41, "volume_Å³": 24.0, "moment_μB": 0.0, "atoms_near": "Ru 2.10 -1.67 -0.37; Ru 0.60 1.92 1.87; Zr 2.06 1.80 -0.26; Zr -0.60 -2.66 0.57; Zr -1.55 0.09 2.36; Zr 1.84 -0.83 2.06; Zr 1.13 -0.75 -2.56; Zr -2.57 -0.57 -1.31; Zr -1.60 2.47 -0.25"}, "at_the_top": {"neighbours": {"Zr": {"count": 7, "shortest_Å": 2.69, "mean_Å": 2.92}}, "charge_e": -1.5, "volume_Å³": 26.6, "moment_μB": 0.0, "atoms_near": "Zr -2.38 -1.17 -0.43; Zr 1.71 -1.45 -1.51; Zr -1.27 2.21 0.92; Zr 2.34 1.09 0.90; Zr 0.09 -2.87 1.22; Zr -0.92 0.66 -2.97; Zr -0.95 -0.26 3.18; Ru -2.99 1.35 -1.02; Ru 1.12 1.49 3.07"}, "moving_most_across_the_top": "the guest", "at_the_end": {"neighbours": {"Ru": {"count": 1, "shortest_Å": 2.76, "mean_Å": 2.76}, "Zr": {"count": 7, "shortest_Å": 2.68, "mean_Å": 2.84}}, "charge_e": -1.49, "volume_Å³": 24.8, "moment_μB": 0.0}, "jump_Å": 2.41, "neighbours_left_behind": 5, "other_atoms_that_moved_over_1_Å": [], "band": [[0.0, 0.0], [0.1, 0.2], [0.6, 0.85], [1.3], [1.6, 1.18], [2.2, 0.84], [2.4, 0.72]], "moved_with_spin": false, "rise_in_the_cell's_pressure_from_start_to_top_GPa": 0.17, "estimated_change_at_a_relaxed_volume_eV": {"barrier": 0.0}}}, {"hop": 3, "cell": 2, "between_sites_of": "Zr", "barrier_eV": {"r²SCAN": 0.22, "PBEsol": 0.25, "RPBE": 0.21}, "end_over_start_eV": {"r²SCAN": -0.23, "PBEsol": -0.17, "RPBE": -0.18}, "substitution_energy_eV": {"r²SCAN": 0.78, "PBEsol": 0.62, "RPBE": 0.79}, "binding_to_the_vacancy_eV": {"r²SCAN": 0.09, "PBEsol": 0.13, "RPBE": 0.13}, "activation_over_the_host's_own_atom_eV": {"r²SCAN": -0.21, "PBEsol": -0.19, "RPBE": -0.25}, "barrier_of_the_host's_own_atom_eV": {"r²SCAN": 0.35, "PBEsol": 0.32, "RPBE": 0.33}, "vacancy's_formation_energy_with_no_guest_eV": {"r²SCAN": 3.12, "PBEsol": 3.28, "RPBE": 2.94}, "log10_of_the_hop's_rate_per_s": {"100 °C": {"r²SCAN": 9.9, "PBEsol": 9.5, "RPBE": 10.0, "spread": 0.5}, "400 °C": {"r²SCAN": 11.5, "PBEsol": 11.3, "RPBE": 11.6, "spread": 0.3}}, "in_r²SCAN": {"with_no_vacancy": {"distance_from_the_site_Å": 0.5, "neighbours": {"Ru": {"count": 6, "shortest_Å": 2.55, "mean_Å": 2.68}, "Zr": {"count": 5, "shortest_Å": 2.87, "mean_Å": 3.03}}, "charge_e": -0.27, "volume_Å³": 16.5, "moment_μB": 0.0}, "at_the_start": {"neighbours": {"Ru": {"count": 6, "shortest_Å": 2.55, "mean_Å": 2.7}, "Zr": {"count": 4, "shortest_Å": 2.96, "mean_Å": 3.1}}, "charge_e": -0.18, "volume_Å³": 17.6, "moment_μB": 0.0, "atoms_near": "Ru 0.42 -1.91 -1.63; Ru -2.53 -0.46 -0.23; Ru -1.59 2.13 0.34; Ru 1.69 -0.17 2.18; Ru 2.65 0.84 -0.06; Ru 1.42 0.83 -2.36; Zr 0.54 2.26 1.83; Zr 2.17 -2.15 0.61; Zr -1.86 0.89 -2.37; Zr 0.35 2.86 -1.31; Ru 0.01 -2.30 2.41; Zr -1.54 -3.07 0.31"}, "at_the_top": {"neighbours": {"Ru": {"count": 4, "shortest_Å": 2.47, "mean_Å": 2.59}, "Zr": {"count": 3, "shortest_Å": 2.9, "mean_Å": 3.08}}, "charge_e": -0.16, "volume_Å³": 18.7, "moment_μB": 0.0, "atoms_near": "Ru -2.22 -0.24 -1.07; Ru -1.12 2.30 -0.49; Ru 2.25 0.09 1.35; Ru 0.52 -2.09 1.56; Zr 1.07 2.51 0.97; Zr -1.05 -2.84 -0.51; Ru 0.30 0.14 3.15; Ru 0.95 -1.71 -2.49; Zr 2.65 -1.92 -0.22; Ru 3.09 1.04 -0.99"}, "moving_most_across_the_top": "the guest", "at_the_end": {"neighbours": {"Ru": {"count": 6, "shortest_Å": 2.46, "mean_Å": 2.64}, "Zr": {"count": 3, "shortest_Å": 2.92, "mean_Å": 3.1}}, "charge_e": -0.12, "volume_Å³": 17.0, "moment_μB": 0.0}, "jump_Å": 2.66, "neighbours_left_behind": 9, "other_atoms_that_moved_over_1_Å": [], "band": [[0.0, 0.0], [0.5, 0.08], [1.0, 0.19], [1.3, 0.13], [1.9, -0.03], [2.4, -0.15], [2.7, -0.21]], "moved_with_spin": false, "rise_in_the_cell's_pressure_from_start_to_top_GPa": 0.12, "estimated_change_at_a_relaxed_volume_eV": {"barrier": 0.01}}}, {"hop": 4, "cell": 3, "between_sites_of": "Ru", "barrier_eV": {"r²SCAN": 1.85, "PBEsol": 1.75, "RPBE": 1.64}, "end_over_start_eV": {"r²SCAN": 0.74, "PBEsol": 0.75, "RPBE": 0.65}, "substitution_energy_eV": {"r²SCAN": -0.7, "PBEsol": -0.82, "RPBE": -0.56}, "binding_to_the_vacancy_eV": {"r²SCAN": 0.12, "PBEsol": 0.04, "RPBE": 0.1}, "activation_over_the_host's_own_atom_eV": {"r²SCAN": 0.27, "PBEsol": 0.22, "RPBE": 0.16}, "barrier_of_the_host's_own_atom_eV": {"r²SCAN": 1.46, "PBEsol": 1.49, "RPBE": 1.38}, "vacancy's_formation_energy_with_no_guest_eV": {"PBEsol": 0.85, "RPBE": 0.92}, "log10_of_the_hop's_rate_per_s": {"100 °C": {"r²SCAN": -12.1, "PBEsol": -10.8, "RPBE": -9.3, "spread": 2.8}, "400 °C": {"r²SCAN": -0.7, "PBEsol": 0.0, "RPBE": 0.9, "spread": 1.6}}, "in_r²SCAN": {"with_no_vacancy": {"distance_from_the_site_Å": 0.2, "neighbours": {"Ru": {"count": 3, "shortest_Å": 2.67, "mean_Å": 2.71}, "Zr": {"count": 8, "shortest_Å": 2.75, "mean_Å": 2.93}}, "charge_e": -1.19, "volume_Å³": 20.6, "moment_μB": 0.0}, "at_the_start": {"neighbours": {"Ru": {"count": 2, "shortest_Å": 2.61, "mean_Å": 2.62}, "Zr": {"count": 8, "shortest_Å": 2.74, "mean_Å": 2.91}}, "charge_e": -1.54, "volume_Å³": 23.0, "moment_μB": 0.0, "atoms_near": "Ru 0.49 2.52 0.50; Ru -2.05 1.60 0.32; Zr -2.27 -1.13 1.03; Zr 2.24 0.72 1.50; Zr 0.89 -2.15 1.64; Zr -1.89 -0.03 -2.15; Zr 2.32 -0.68 -1.55; Zr 0.61 2.00 -2.03; Zr -0.56 0.59 2.93; Zr -0.43 -2.83 -1.49"}, "at_the_top": {"neighbours": {"Zr": {"count": 6, "shortest_Å": 2.64, "mean_Å": 2.83}}, "charge_e": -1.55, "volume_Å³": 26.9, "moment_μB": 0.0, "atoms_near": "Zr -1.11 -2.39 0.08; Zr 0.20 2.66 -0.38; Zr 2.69 -0.20 -0.08; Zr -2.59 0.71 -0.45; Zr 1.31 1.24 2.43; Zr -1.04 -0.97 -2.87; Ru 1.18 0.51 -3.19; Zr -2.44 -0.36 2.50"}, "moving_most_across_the_top": "the guest", "at_the_end": {"neighbours": {"Ru": {"count": 1, "shortest_Å": 2.5, "mean_Å": 2.5}, "Zr": {"count": 7, "shortest_Å": 2.73, "mean_Å": 2.86}}, "charge_e": -1.61, "volume_Å³": 25.5, "moment_μB": 0.0}, "jump_Å": 3.07, "neighbours_left_behind": 6, "other_atoms_that_moved_over_1_Å": [], "band": [[0.0, 0.0], [0.1, 0.08], [0.1, 0.12], [0.2, 0.33], [0.4, 0.59], [1.1, 1.32], [1.8, 1.7], [2.5, 1.27], [3.0, 0.88], [3.0, 0.72], [3.1, 0.7]], "moved_with_spin": false, "rise_in_the_cell's_pressure_from_start_to_top_GPa": 0.26, "estimated_change_at_a_relaxed_volume_eV": {"barrier": 0.01}}}], "run_times": ["r²SCAN relaxations and elastic bands in our DFT code, for a hop into a vacancy, 5 runs (99 atoms): 28 to 54 s each on one H100.", "searches for lower electronic states, and single points in r²SCAN, PBEsol and RPBE, in our DFT code, 6 runs (99 to 100 atoms): 42 to 120 s each on one H200.", "a search for paths on the learned potential PET-MAD-S 1.6, 4 runs (99 atoms): 424 to 552 s each on 4 vCPUs (AMD EPYC, Intel Xeon).", "searches for lower electronic states, and single points in r²SCAN, PBEsol and RPBE, in our DFT code, 9 runs (99 to 100 atoms): 41 to 121 s each on one H100.", "r²SCAN relaxations in our DFT code, of a guest on the host's site, 4 runs (100 atoms): 240 to 401 s each on 8 vCPUs (AMD EPYC 9755).", "r²SCAN relaxations and elastic bands in our DFT code, for a hop into a vacancy, 3 runs (99 atoms): 30 to 33 s each on one H200.", "r²SCAN relaxation of an element's crystal in our DFT code, 3 runs (2 atoms): 7 to 12 s each on 8 vCPUs (AMD EPYC).", "PBEsol relaxation of an element's crystal in our DFT code, 3 runs (2 atoms): 6 to 9 s each on 8 vCPUs (AMD EPYC).", "RPBE relaxation of an element's crystal in our DFT code, 3 runs (2 atoms): 7 to 9 s each on 8 vCPUs (AMD EPYC)."]}